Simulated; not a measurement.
{"formula": "CeFe9Si4", "space_group": "I4/mcm", "property": "magnetic ground state among collinear orders", "method": {"name": "r²SCAN", "program": "dft", "known_error": "On compounds of Ce, Yb and the actinides in our tests, it told rightly whether a magnet has a net moment or is an antiferromagnet in 29 of 41, and gave moments to 30 of 43 that have no magnetic order."}, "notes": ["The moments are spins alone, and a site's is that within a sphere whose radius is about 0.4 of its atom's shortest bond.", "A label such as Fe1 counts that element's sites, in the structure's order.", "Moments that are too large can reverse the polarisation's sign, as they do in iron.", "r²SCAN leaves the 4f electron of trivalent Ce at the Fermi level, which can make an insulator a metal. A partly filled 4f shell has several states in r²SCAN, and a calculation can end in one that is up to 0.1 eV per atom above the lowest. r²SCAN puts the magnetic metals Cr, Fe and Co too low in energy beside many of their compounds, so one that has been made can seem unstable, most of all where that element is among its competing phases.", "In our tests r²SCAN made most magnetic metals' net moments too large, a few by over half. A weak moment can be several times too large, and even a large one may not be real.", "The moment on Ce is the spin alone, without the orbital moment, which opposes the spin and is usually larger."], "caution": "Some of these results are doubtful; see the notes after them.", "values": {"magnetic_order": "ferrimagnetic", "kind_of_order_is_decided_in_this_method": true, "net_moment_μB_per_formula_unit": 20.17, "magnetisation_T": 1.27, "site_moments_μB": {"Ce": -1.01, "Fe1": 2.51, "Fe2": 2.49, "Fe3": 2.51, "Si": -0.1}, "spin_polarisation_at_fermi_level_percent": -14, "list_of_orders": [{"order": "the ground state's order (spins opposed in none of the Fe2–Fe2 pairs at 2.39 Å, none of the Fe1–Fe3 pairs at 2.44 Å, none of the Fe1–Fe2 pairs at 2.45 Å, none of the Fe3–Fe3 pairs at 2.48 Å and all of the Ce–Fe3 pairs at 3.32 Å)", "energy_meV_per_magnetic_atom": 0}, {"order": "spins opposed in all of the Fe2–Fe2 pairs at 2.39 Å, none of the Fe1–Fe3 pairs at 2.44 Å, none of the Fe1–Fe2 pairs at 2.45 Å, none of the Fe3–Fe3 pairs at 2.48 Å and half of the Ce–Fe3 pairs at 3.32 Å (0.7 μB on Ce)", "energy_meV_per_magnetic_atom": 35}, {"order": "spins opposed in none of the Fe2–Fe2 pairs at 2.39 Å, none of the Fe1–Fe3 pairs at 2.44 Å, half of the Fe1–Fe2 pairs at 2.45 Å, none of the Fe3–Fe3 pairs at 2.48 Å and all of the Ce–Fe3 pairs at 3.32 Å", "energy_meV_per_magnetic_atom": 36}]}, "measured": ["The measured net moment is 5.7 μB per formula unit, with an Fe₃Si impurity's share subtracted, at 10 K, by magnetometry in 7 T (Koželj et al., Inorganic Chemistry, 2023).", "A measured moment includes the orbital part, which a calculation without spin–orbit coupling leaves out.", "Measured: net moment 0.407 μB/atom (with an Fe₃Si impurity's share subtracted, at 10 K, by magnetometry in 7 T).", "Measured: saturation moment per atom 0.4071 μB (tetragonal, ordered NaZn13-derived, 10 K, SQUID magnetometry at 7 T)."], "structure": {"cell": {"a": 8.008, "c": 11.554}, "sites": [["Ce", "4a", 0, 0, 0.25], ["Fe", "4d", 0, 0.5, 0], ["Fe", "16k", 0.0634, 0.2011, 0], ["Fe", "16l", 0.1152, 0.6152, 0.3216], ["Si", "16l", 0.1788, 0.6788, 0.1203]], "relaxed_in": "r²SCAN", "starting_structure": "a calculated one from the Materials Project"}, "ground_state": {"method": "r²SCAN", "program": "dft", "energy_above_hull_meV_per_atom": 19}, "notes_on_the_results": {"notes": ["By their coarse meshes of k-points, the list's energies can be several meV off.", "The polarisation is averaged over about 0.1 eV, and is negative since it favours the minority spin.", "Spins are parallel out to 2.67 Å, and opposed in all of the Ce–Fe3 pairs at 3.32 Å and in all of the Ce–Fe2 pairs at 3.35 Å.", "This is the lowest state found from 84 collinear starts. The list's distances and energies, per Ce or Fe atom, are from rougher runs with fewer k-points, on the structure relaxed from parallel spins. Some spins of a parallel start turned over by themselves, so there is no relaxed parallel state to compare with. The list leaves out further states, from +59 up."]}}